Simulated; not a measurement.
{"formula": "Ti3Nb3Ge2", "space_group": "R32", "property": "magnetic moments under pressure", "method": {"name": "r²SCAN, from cells of slightly less and more volume with the shape and atoms relaxed, at 0 K", "program": "dft", "known_error": "In our tests of r²SCAN on three strongly magnetic metals, the net moment's fall with pressure was within 12% of the measured one in two of them, but three times too small in YFe₂, and in 29 crystals whose d ln m/d ln V was 1 or more, another meta-GGA found no magnetic order in half, and typically differed by a factor of two in the rest."}, "caution": "The crystal's structure or ground state is in some doubt; see the notes after the results.", "structure": {"cell": {"a": 7.198, "c": 8.831}, "sites": [["Ti", "9d", 0.7452, 0, 0], ["Nb", "9e", 0.2478, 0, 0.5], ["Ge", "6c", 0, 0, 0.2493]], "relaxed_in": "r²SCAN", "starting_structure": "a guess, made by putting other elements into another crystal's structure, and relaxing or resizing it with learned potentials"}, "values": {"log_moment_slope_with_log_volume": 2.89, "hydrostatic_bulk_modulus_GPa": 155}, "ground_state": {"method": "r²SCAN", "program": "dft", "energy_above_hull_meV_per_atom": 95, "magnetic_order": "ferromagnetic", "kind_of_order_is_decided_in_this_method": false}, "notes_on_the_results": {"notes": ["With 2% less and more volume (steps of 0.02 in ln V), and the shape and atoms relaxed, in the same magnetic order, the pressure changes by +3.22 and −2.97 GPa, which is a bulk modulus of 155 GPa. Each 1% of volume changes a by 0.33% and c by 0.35%.", "The integral of the spin density's size, which is 0.18 μB per atom, changes by −5.53% when squeezed and by +6.03% when stretched, so d ln m/d ln V is 2.89. The net moment changes by −0.075 and +0.081 μB per formula unit.", "The remaining notes are on the crystal's structure and ground state.", "The magnetic order is undecided, since the lowest states are too close to rank with confidence. DFT often gives a metal weak moments that the real one lacks, so this one's may not be real."]}, "run_times": {"this_property": ["r²SCAN relaxation in a fixed cell, 7 runs (8 atoms, 686 k-points, spin-polarised): from 20 s (2 steps) to 64 s (4 steps) on 16 vCPUs, summing to 5.0 min."]}}